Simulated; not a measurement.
{"material": "amorphous SiO₂/largely crystalline HfO₂ with an oxide layer of 50% Ag and 50% V", "family": "dipole layers between amorphous silica and largely crystalline hafnia", "design": {"dopant": "Ag", "codopant": "V", "share": 50}, "added_cations_1e14_per_cm2": {"Ag": 3.63, "V": 3.63}, "method": "Learned potentials made this structure. NEP89 quenched the two films, and PET-MAD relaxed them, and then, with every mass set to 25 u, melted the middle of the stack at 5000 K, held it at 3200 K for 4.5 ps, cooled it to 1400 K in 9 ps and then to 100 K, and relaxed it. r²SCAN at 500 eV (PAW, Γ point, dipole correction) then relaxed it for up to 12 steps, towards 0.12 eV/Å. Atoms tagged 0 stayed where the potentials put them, and those tagged 2 moved as one body. The undoped stacks' and crystalline oxides' values were calculated beforehand in the DFT code, with the same PAW files. A threshold shift is the vacuum step of a blank, which is the same stack with a layer of HfO₂, less this stack's.", "check_against_measurements": "This method missed its check: for six elements, differences between mean shifts were 0.32 V off, where 0.25 was allowed and predicting no change gives 0.44. That supports a large change's direction, and not its size. The other quantities are unchecked. No measured shift was compared for Ag. No measured shift was compared for V.", "limits": "There is no silicon channel, gate metal or fixed charge, and the layer was put at the interface by hand. The potentials have no explicit long-range electrostatics. PET-MAD's energies favour large dipoles more than r²SCAN's do, so it probably exaggerates differences between layers. The slab's free faces can set its gap. The melt's height is fixed by an assumed volume for each oxide, which the added thickness mostly repeats.", "note": "This is one small glass. Its step scatters from glass to glass by 0.6 to 1.2 V, depending on the layer, so only the mean of many is a prediction. A state's shares are as the DFT code divides it among the atoms, and another division would give other shares.", "zero_of_the_shifts": "The blank only adds HfO₂ to HfO₂, which should shift nothing, yet its vacuum step lies 0.26 ± 0.05 V from that of the stack with no layer, for an unknown cause. So the zero of these shifts is unsure by about that much, and those from the blank were mostly more negative than the measured ones.", "threshold_shift_of_all_cells_V": {"mean": -0.588, "standard_error": 0.077, "cells": 123, "mean_from_the_stack_with_no_layer": -0.32}, "r2SCAN": {"vacuum_step_hafnia_less_silica_eV": -2.947, "slab_gap_eV": 0.997, "highest_filled_state_shares": {"Si": 0.02, "O": 0.39, "Hf": 0.0, "V": 0.02, "Ag": 0.57}, "lowest_empty_state_shares": {"Si": 0.0, "O": 0.28, "Hf": 0.05, "V": 0.67, "Ag": 0.0}, "threshold_shift_V": 0.865, "largest_force_left_eV_per_angstrom": 0.118, "dopants": {"Ag": {"effective_coordination_number": 2.98, "oxygen_bond_angstrom": 2.26, "share_of_its_oxygens_on_Si": 0.38, "share_of_its_oxygens_on_Hf": 0.62}, "V": {"effective_coordination_number": 3.77, "oxygen_bond_angstrom": 1.715, "share_of_its_oxygens_on_Si": 0.13, "share_of_its_oxygens_on_Hf": 0.67}}, "Si_O_Si_bridges": 42, "oxygens_on_one_Si": 12, "O_O_bonds": 0}, "structure_from_the_learned_potentials": {"cell_angstrom": [10.5, 10.5, 29.0], "elements": "Si Si Si O O Si O Si O O O O O Si O Si O Si O O O Si O O Si O O O O O Si Si Si O Si Si O Si O O O O Si O Si O O O O O Si Si O O O Si Si O O O Si O O Si O O O O O O O O Hf O O O Hf O O O O O O O O O O O Hf Hf O O O O Hf O Hf Hf Hf Hf Hf O O O O Hf O Hf O Hf Hf O O O O Hf O O Hf O Hf Hf Hf O O Hf Hf O Hf Hf O O O O Hf O O O O O O O O O V O O O O Ag Ag Ag V V O Ag O O O O O O O V", "tags": "10000010011110101010001000001111110011000001101000111111111011110110100012221221221222211111122111212121121212221121112221122111221221211122122111111111111111111111", "positions_angstrom": [[4.229, 6.12, 11.756], [4.351, 6.326, 8.68], [2.448, 8.462, 7.832], [2.838, 4.144, 5.992], [7.627, 9.33, 5.134], [5.653, 1.527, 7.581], [5.139, 0.799, 8.898], [7.677, 0.293, 5.828], [6.146, 0.677, 6.262], [8.482, 5.018, 12.008], [6.574, 3.878, 10.527], [3.858, 6.271, 10.2], [3.688, 7.446, 12.536], [7.079, 5.138, 5.934], [8.568, 10.336, 11.679], [1.261, 4.443, 6.241], [2.06, 3.811, 10.216], [0.442, 7.311, 6.182], [4.674, 9.291, 10.525], [1.574, 8.473, 6.448], [0.241, 3.421, 5.44], [9.214, 2.897, 5.757], [9.254, 2.425, 11.959], [8.537, 1.519, 5.098], [8.112, 7.9, 5.764], [5.745, 7.101, 8.522], [7.882, 7.853, 7.385], [10.353, 6.924, 7.633], [9.95, 3.96, 10.018], [0.491, 0.461, 11.395], [0.211, 7.405, 9.2], [9.472, 1.064, 11.108], [7.103, 5.26, 11.062], [0.856, 6.094, 9.879], [7.291, 6.694, 8.374], [4.309, 4.074, 6.67], [8.237, 2.981, 17.775], [6.772, 3.204, 17.092], [3.362, 9.729, 8.18], [4.557, 2.524, 6.982], [8.149, 4.062, 5.372], [8.451, 0.153, 7.246], [8.473, 1.536, 8.114], [9.674, 8.055, 10.262], [4.018, 10.327, 9.532], [7.405, 5.312, 7.526], [1.386, 8.498, 9.059], [3.285, 7.091, 7.746], [7.002, 2.208, 8.184], [9.685, 7.836, 5.33], [2.56, 8.543, 12.914], [9.671, 3.977, 11.628], [7.699, 6.308, 9.902], [3.344, 4.815, 12.309], [6.392, 7.184, 15.041], [2.115, 0.794, 11.616], [1.695, 8.008, 15.739], [9.143, 1.23, 9.55], [7.669, 10.228, 15.318], [4.376, 4.826, 8.105], [2.129, 3.823, 11.846], [5.86, 6.003, 11.918], [2.319, 2.263, 12.312], [0.848, 4.548, 9.432], [0.984, 4.418, 7.861], [2.858, 0.777, 10.2], [0.481, 9.019, 16.073], [9.368, 2.627, 7.354], [8.64, 8.097, 16.412], [7.318, 6.586, 5.2], [1.026, 5.926, 5.604], [5.529, 4.662, 5.744], [4.128, 0.962, 18.007], [3.809, 6.374, 22.08], [6.296, 1.128, 23.839], [3.809, 9.874, 22.082], [6.332, 6.517, 19.739], [6.338, 6.375, 21.882], [1.091, 6.37, 21.903], [5.352, 4.698, 20.18], [6.295, 4.626, 23.836], [3.497, 1.121, 23.9], [4.914, 0.902, 20.147], [8.736, 8.122, 23.902], [1.051, 4.621, 23.859], [6.296, 8.131, 23.832], [9.065, 2.868, 22.088], [0.277, 1.224, 20.081], [1.022, 9.7, 19.753], [10.442, 5.317, 16.19], [9.976, 10.109, 13.955], [0.034, 4.552, 20.294], [7.469, 8.389, 19.465], [6.338, 9.881, 21.878], [2.348, 6.372, 23.483], [5.526, 2.466, 17.924], [1.093, 6.254, 19.796], [1.488, 3.115, 19.884], [10.183, 1.119, 22.383], [9.743, 8.715, 12.132], [7.589, 9.873, 23.467], [2.921, 4.3, 16.877], [1.092, 9.873, 21.902], [7.852, 0.808, 19.338], [0.576, 2.869, 18.068], [2.347, 2.87, 23.482], [5.973, 0.962, 13.454], [10.18, 4.619, 22.385], [4.761, 6.484, 18.391], [7.589, 6.372, 23.47], [2.348, 9.872, 23.483], [9.065, 9.87, 22.086], [10.274, 7.956, 20.199], [2.537, 4.914, 19.543], [6.34, 2.871, 21.88], [4.416, 4.358, 18.396], [2.67, 1.557, 16.475], [6.107, 4.661, 17.22], [7.588, 2.869, 23.469], [3.496, 8.122, 23.899], [4.927, 4.624, 22.363], [9.453, 1.346, 18.335], [3.796, 8.253, 18.593], [1.093, 2.866, 21.9], [3.811, 2.873, 22.084], [9.032, 7.761, 18.452], [6.381, 10.084, 19.811], [9.987, 9.792, 18.47], [4.926, 8.126, 22.361], [4.928, 1.124, 22.363], [5.095, 8.191, 20.296], [1.052, 8.123, 23.86], [8.735, 4.619, 23.9], [0.116, 6.31, 17.968], [10.181, 8.122, 22.385], [8.052, 6.065, 18.898], [2.258, 7.948, 19.845], [1.03, 6.589, 15.284], [1.052, 1.123, 23.86], [8.738, 1.118, 23.901], [8.68, 5.556, 15.382], [9.066, 6.371, 22.09], [3.495, 4.623, 23.898], [2.703, 7.84, 16.98], [9.518, 9.957, 15.509], [5.204, 9.682, 18.153], [1.071, 8.116, 12.48], [6.854, 2.518, 15.61], [2.621, 10.2, 18.679], [6.568, 9.817, 11.124], [6.174, 2.339, 11.848], [7.552, 3.413, 19.983], [1.866, 2.984, 16.745], [6.379, 0.906, 15.042], [8.627, 7.738, 13.51], [4.874, 8.739, 15.415], [2.735, 10.112, 12.535], [0.75, 3.577, 15.573], [3.15, 2.583, 18.887], [5.014, 0.504, 15.998], [0.618, 4.295, 12.362], [2.649, 8.575, 14.557], [9.756, 0.916, 16.348], [8.005, 7.148, 15.015]]}, "structure_after_r2SCAN": {"cell_angstrom": [10.5, 10.5, 29.0], "elements": "Si Si Si O O Si O Si O O O O O Si O Si O Si O O O Si O O Si O O O O O Si Si Si O Si Si O Si O O O O Si O Si O O O O O Si Si O O O Si Si O O O Si O O Si O O O O O O O O Hf O O O Hf O O O O O O O O O O O Hf Hf O O O O Hf O Hf Hf Hf Hf Hf O O O O Hf O Hf O Hf Hf O O O O Hf O O Hf O Hf Hf Hf O O Hf Hf O Hf Hf O O O O Hf O O O O O O O O O V O O O O Ag Ag Ag V V O Ag O O O O O O O V", "tags": "10000010011110101010001000001111110011000001101000111111111011110110100012221221221222211111122111212121121212221121112221122111221221211122122111111111111111111111", "positions_angstrom": [[4.25, 6.086, 11.735], [4.351, 6.326, 8.68], [2.448, 8.462, 7.832], [2.838, 4.144, 5.992], [7.627, 9.33, 5.134], [5.653, 1.527, 7.581], [5.157, 0.791, 8.9], [7.677, 0.293, 5.828], [6.146, 0.677, 6.262], [8.48, 4.98, 12.013], [6.611, 3.804, 10.517], [3.845, 6.262, 10.197], [3.806, 7.452, 12.523], [7.079, 5.138, 5.934], [8.613, 10.287, 11.693], [1.261, 4.443, 6.241], [2.047, 3.808, 10.221], [0.442, 7.311, 6.182], [4.658, 9.299, 10.533], [1.574, 8.473, 6.448], [0.241, 3.421, 5.44], [9.214, 2.897, 5.757], [9.266, 2.385, 11.98], [8.537, 1.519, 5.098], [8.112, 7.9, 5.764], [5.745, 7.101, 8.522], [7.882, 7.853, 7.385], [10.353, 6.924, 7.633], [9.952, 3.92, 10.028], [0.519, 0.448, 11.353], [0.222, 7.388, 9.182], [9.483, 1.036, 11.106], [7.116, 5.2, 11.036], [0.822, 6.075, 9.892], [7.291, 6.694, 8.374], [4.309, 4.074, 6.67], [8.249, 2.319, 17.8], [6.836, 2.666, 17.078], [3.362, 9.729, 8.18], [4.557, 2.524, 6.982], [8.149, 4.062, 5.372], [8.451, 0.153, 7.246], [8.473, 1.536, 8.114], [9.664, 8.046, 10.222], [4.024, 10.333, 9.522], [7.405, 5.312, 7.526], [1.403, 8.474, 9.071], [3.285, 7.091, 7.746], [7.002, 2.208, 8.184], [9.685, 7.836, 5.33], [2.644, 8.55, 12.83], [9.668, 3.936, 11.632], [7.696, 6.273, 9.9], [3.331, 4.819, 12.315], [6.593, 6.642, 14.761], [2.134, 0.805, 11.597], [1.819, 7.684, 15.531], [9.122, 1.212, 9.56], [7.755, 9.843, 14.962], [4.376, 4.826, 8.105], [2.123, 3.823, 11.842], [5.869, 5.928, 11.886], [2.321, 2.265, 12.31], [0.833, 4.534, 9.427], [0.984, 4.418, 7.861], [2.88, 0.801, 10.188], [0.391, 8.408, 15.801], [9.368, 2.627, 7.354], [8.495, 7.66, 16.416], [7.318, 6.586, 5.2], [1.026, 5.926, 5.604], [5.529, 4.662, 5.744], [4.175, 0.381, 17.855], [3.885, 5.733, 21.974], [6.372, 0.486, 23.733], [3.885, 9.232, 21.975], [6.385, 5.878, 19.588], [6.414, 5.733, 21.776], [1.167, 5.729, 21.797], [5.365, 4.081, 20.088], [6.371, 3.984, 23.73], [3.572, 0.479, 23.794], [4.998, 0.299, 20.071], [8.812, 7.48, 23.796], [1.126, 3.979, 23.753], [6.372, 7.489, 23.726], [9.141, 2.226, 21.982], [0.314, 0.587, 20.022], [1.098, 9.064, 19.656], [10.841, 4.925, 15.905], [10.23, 10.046, 13.848], [0.084, 3.912, 20.183], [7.469, 7.747, 19.258], [6.414, 9.24, 21.772], [2.423, 5.73, 23.376], [5.529, 1.92, 17.802], [1.112, 5.616, 19.668], [1.54, 2.474, 19.782], [10.259, 0.478, 22.276], [9.85, 8.688, 12.068], [7.664, 9.231, 23.361], [2.8, 3.784, 16.851], [1.168, 9.231, 21.796], [7.921, 0.115, 19.295], [0.626, 2.192, 17.983], [2.423, 2.228, 23.376], [5.957, 0.76, 13.326], [10.256, 3.977, 22.279], [4.738, 5.884, 18.284], [7.664, 5.73, 23.363], [2.423, 9.23, 23.377], [9.141, 9.228, 21.98], [10.315, 7.314, 20.106], [2.573, 4.291, 19.488], [6.416, 2.229, 21.774], [4.416, 3.764, 18.327], [2.719, 0.99, 16.366], [6.224, 4.142, 17.304], [7.664, 2.227, 23.362], [3.572, 7.48, 23.793], [5.003, 3.982, 22.257], [9.491, 0.695, 18.296], [3.846, 7.678, 18.464], [1.169, 2.224, 21.794], [3.887, 2.231, 21.978], [9.084, 7.155, 18.334], [6.406, 9.446, 19.7], [10.096, 9.147, 18.366], [5.002, 7.484, 22.255], [5.004, 0.482, 22.256], [5.153, 7.564, 20.184], [1.128, 7.481, 23.754], [8.81, 3.977, 23.794], [0.25, 5.755, 17.766], [10.257, 7.48, 22.278], [8.182, 5.438, 18.904], [2.294, 7.304, 19.682], [1.459, 6.175, 15.002], [1.128, 0.482, 23.753], [8.814, 0.476, 23.795], [9.054, 5.256, 15.216], [9.142, 5.73, 21.984], [3.57, 3.982, 23.791], [2.771, 7.529, 16.818], [9.561, 9.548, 15.242], [5.24, 9.112, 18.019], [1.189, 8.082, 12.33], [6.934, 2.1, 15.552], [2.698, 9.649, 18.665], [6.592, 9.786, 11.092], [6.192, 2.183, 11.741], [7.658, 2.855, 19.939], [1.843, 2.386, 16.636], [6.443, 0.538, 14.873], [8.917, 7.697, 13.61], [5.089, 8.268, 14.959], [2.771, 10.135, 12.52], [0.779, 2.989, 15.438], [3.213, 1.981, 18.805], [5.142, 0.005, 15.852], [0.61, 4.274, 12.382], [2.712, 8.529, 14.479], [9.765, 0.338, 16.325], [8.195, 6.778, 14.922]]}, "run_times": ["melt and quench of 2 cells with the learned potential PET-MAD, 64 runs (164 atoms): 2,254 to 5,257 s each on 4 vCPUs (AMD EPYC, Intel Xeon).", "r²SCAN relaxation, 126 runs (164 atoms): 85 to 1,202 s each on 16 vCPUs (AMD EPYC, Intel Xeon).", "HSE06 single point, 4 runs (164 atoms): 884 to 1,703 s each on 16 vCPUs (Intel Xeon)."]}